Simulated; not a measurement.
{"formula": "Ba3Ga2Sb4", "space_group": "C2/c", "property": "orbital make-up of the electronic states", "method": {"name": "r²SCAN+rVV10, with Löwdin's projections of the states", "program": "our DFT code", "known_error": "In our tests on 61 crystals, our DFT code and VASP agreed within 0.05 eV on a centre and 1 point on a share nine times in ten, but another choice of orbitals often changes a share by 10 to 60% of itself, and typically moves a centre by 0.1 eV, or by 0.3 for an early metal's d and 0.7 for a metal's p."}, "notes": ["Our DFT code projects the states on free atoms' orbitals, made orthogonal by Löwdin's method, and our own script averages over energy, so counts and shares are approximate.", "A shell's centre is the mean energy of the middle 80% of its filled states, over all its element's atoms, and its marks are the means around their 10% and 90% points. Its count includes its share of the bonds, so a formally empty shell has one too.", "Energies are from the valence-band top, and states are counted down to −17 eV. A shell may have gaps between its marks, so its centre is a mean and needn't be a level. Weight in a distant band can pull a mark far out, and the centre too.", "The shares of the highest filled and the lowest empty state are means over any states that are degenerate with them. Those within 0.3 eV can differ, since a flatter band nearby can outweigh that state.", "The rest of the states lies in shells that aren't named, such as most elements' outer s, or in no orbital, as between the atoms. Most metals' empty p shells aren't projected on, so their neighbours' counts and shares take in part of that weight.", "The empty d shell of Ba is projected on for the shares, and not for the counts.", "The d shell of Ba is wide enough to take in part of the neighbours' states, so its weight in the filled states can be too high.", "These states are calculated without spin–orbit coupling, which would split Ba 5p and Sb 5p.", "The remaining notes are on the crystal's structure and ground state.", "Without spin–orbit coupling, a narrow gap in r²SCAN+rVV10 of a compound of Sb, Te, Hg or Tl can be too wide as well as too narrow.", "With spin–orbit coupling a gap in r²SCAN+rVV10 is usually too narrow, so it needn't be nearer the real one than the gap without."], "structure": {"cell": {"a": 14.946, "b": 11.566, "c": 7.437, "beta": 90.32}, "sites": [["Ba", "4e", 0, 0.1029, 0.25], ["Ba", "8f", 0.1244, 0.3757, 0.5369], ["Ga", "8f", 0.2038, 0.1178, 0.9278], ["Sb", "8f", 0.1209, 0.321, 0.0238], ["Sb", "8f", 0.1577, 0.0838, 0.5837]], "relaxed_in": "r²SCAN+rVV10", "starting_structure": "a calculated one from the Alexandria database"}, "values": {"filled_shells": {"Ba 5p": {"electrons_per_atom": 6.0, "centre_eV": -13.95, "lower_mark_eV": -14.2, "upper_mark_eV": -13.5}, "Ga 4s": {"electrons_per_atom": 1.2, "centre_eV": -6.86, "lower_mark_eV": -10.2, "upper_mark_eV": -4.4}, "Ga 4p": {"electrons_per_atom": 2.1, "centre_eV": null, "lower_mark_eV": null, "upper_mark_eV": -1.5}, "Sb 5s": {"electrons_per_atom": 1.6, "centre_eV": -8.89, "lower_mark_eV": -10.3, "upper_mark_eV": -5.5}, "Sb 5p": {"electrons_per_atom": 4.2, "centre_eV": -1.94, "lower_mark_eV": -4.8, "upper_mark_eV": -0.8}}, "shares_within_0.3_eV_of_the_valence_band_top_percent": {"Sb 5p": 85, "Ba 5d": 7, "Ga 4p": 3, "Sb 5s": 1, "the rest": 4}, "shares_within_0.3_eV_of_the_conduction_band_bottom_percent": {"Ba 5d": 36, "Sb 5p": 24, "Ga 4s": 23, "Ga 4p": 6, "Sb 5s": 2, "the rest": 10}, "shares_of_the_highest_filled_state_percent": {"Sb 5p": 91, "Ga 4p": 3, "Ba 5d": 2, "Ga 4s": 1, "the rest": 3}, "shares_of_the_lowest_empty_state_percent": {"Ba 5d": 35, "Ga 4s": 22, "Sb 5p": 19, "Ga 4p": 5, "Sb 5s": 4, "the rest": 16}}, "ground_state": {"method": "r²SCAN+rVV10", "program": "our DFT code", "energy_above_hull_meV_per_atom": 46, "magnetic_order": "none"}, "notes_on_the_results": {"notes": ["Part of Ga 4p lies far down, among the s bands, which pull its lower mark down to −9.3 eV, and can pull its centre too, which comes out at −4.10 eV, so neither is given as a value.", "The highest energy at which Ba 5p holds most of the states is −13.59 eV, and the next band begins 2.95 eV above that."]}, "run_times": {"this_property": ["Our DFT code, r²SCAN+rVV10 single point with density of states, 2 runs (18 atoms, 4×4×4 k-mesh, 288-point k-mesh for the density of states): 78 s to 1.8 min each on 16 vCPUs (AMD EPYC).", "Of these, the runs added for the analysis of the shells (methods run: r²SCAN+rVV10) used 29 vCPU-minutes.", "Of these, the runs added for the analysis of the band edges (methods run: r²SCAN+rVV10) used 21 vCPU-minutes.", "A calculation may also rest on runs that weren't added for it."]}}